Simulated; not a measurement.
{"formula": "Ca2CdNpO6", "space_group": "R3", "property": "electric field gradients and quadrupole couplings", "method": {"name": "r²SCAN+U (U = 1 eV on Np)", "program": "dft", "known_error": "In our tests on 74 crystals, none a known magnet or with a U, 83 quadrupole couplings lay typically 10% from the measured ones, but small ones can be far off, and in four salts with nearly degenerate d orbitals Fe's Mössbauer splittings were mostly 1.6 to 3 times too large."}, "notes": ["The gradients are for atoms at rest. Vzz is the tensor's principal value of largest size. A coupling is the size of eQVzz/h, for the isotope's tabulated quadrupole moment Q (Stone, IAEA, INDC(NDS)-0833, 2021). A site's number counts its element's sites in the structure's order.", "Spin–orbit coupling is left out, which can move the gradients at and beside Np. In our tests it moved some heavy elements' by next to nothing, and Bi's in Bi₂Se₃ by over half.", "The gradients are those of the magnetic state, whose order, uneven filling of the orbitals or slight distortion can give a site a gradient or an asymmetry that the structure's symmetry forbids. Where it makes a site's atoms differ, the largest is given. An NQR line leaves out the hyperfine field of that order, which would split it.", "The remaining notes are on the crystal's structure and ground state.", "The ground state's moments on neptunium are the spins alone, without the orbital moments that spin–orbit coupling brings. The real moments on neptunium, and their order, may be quite different, or they may vanish.", "With spin–orbit coupling a gap in r²SCAN+U is usually too narrow, so it needn't be nearer the real one than the gap without.", "r²SCAN+U can choose the wrong magnetic order, or give one to a crystal that really has none."], "caution": "The crystal's structure or ground state is in some doubt; see the notes after the results.", "values": {"sites": {"Ca1": {"Vzz_1e21_V_per_m2": 2.95, "asymmetry": 0.0, "isotope": "43Ca", "quadrupole_coupling_size_MHz": 2.91, "highest_NQR_line_MHz": 0.624}, "Ca2": {"Vzz_1e21_V_per_m2": 2.33, "asymmetry": 0.0, "isotope": "43Ca", "quadrupole_coupling_size_MHz": 2.3, "highest_NQR_line_MHz": 0.492}, "Cd": {"Vzz_1e21_V_per_m2": 2.54, "asymmetry": 0.0}, "Np": {"Vzz_1e21_V_per_m2": null}, "O1": {"Vzz_1e21_V_per_m2": 3.4, "asymmetry": 0.12, "Vzz_axis": "at 18° to its shortest bond (to Np)", "isotope": "17O", "quadrupole_coupling_size_MHz": 2.11, "highest_NQR_line_MHz": 0.63}, "O2": {"Vzz_1e21_V_per_m2": 3.97, "asymmetry": 0.24, "Vzz_axis": "at 18° to its shortest bond (to Np)", "isotope": "17O", "quadrupole_coupling_size_MHz": 2.46, "highest_NQR_line_MHz": 0.728}}}, "structure": {"cell": {"a": 5.775, "c": 14.811}, "sites": [["Ca", "3a", 0, 0, 0], ["Ca", "3a", 0, 0, 0.4922], ["Cd", "3a", 0, 0, 0.2174], ["Np", "3a", 0, 0, 0.7087], ["O", "9b", 0.001, 0.3863, 0.4456], ["O", "9b", 0.0679, 0.6925, 0.2874]], "relaxed_in": "r²SCAN+U (U = 1 eV on Np)", "starting_structure": "a calculated one from the Alexandria database"}, "ground_state": {"method": "r²SCAN+U", "program": "dft", "energy_above_hull_meV_per_atom": 31, "magnetic_order": "antiferromagnetic", "kind_of_order_is_decided_in_this_method": false}, "notes_on_the_results": {"notes": ["In 10²¹ V/m², Vzz comes out as +8.14 (asymmetry 0.00) at Np. That isn't given as a value, since the f shell may be partly filled, and this calculation can't be relied on for which of its orbitals are filled.", "By Löwdin's projections, O1's p orbital along the axis of Vzz holds 1.57 electrons, and the two across it 1.67 each on average; O2's p orbital along the axis of Vzz holds 1.57 electrons, and the two across it 1.67 each on average. These counts move charge from anions to cations, so they compare only between sites with like neighbours, and to about 0.03 electron. In our tests an imbalance of under 0.2 electron followed the gradient poorly.", "The remaining notes are on the crystal's structure and ground state.", "The magnetic order is undecided, since the lowest states are too close to rank with confidence.", "The gap depends on the order: in r²SCAN+U and on the same k-points, another state, with a net moment of 1.0 μB per formula unit, has a gap that is 0.22 eV narrower.", "The electrons with a U may settle in several states, and this is the lowest that a search found in this cell."]}, "run_times": {"this_property": ["r²SCAN+U single point with electric field gradients (20 atoms, 196 k-points, spin-polarised): 3.2 min on 16 vCPUs (Intel Xeon).", "r²SCAN+U single point (20 atoms, 196 k-points, spin-polarised): 68 s on 16 vCPUs (Intel Xeon).", "Together these used 69 vCPU-minutes."]}}